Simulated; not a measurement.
{"formula": "CeLuCu2O2Te2", "space_group": "P4mm", "property": "relaxed structure and formation energy", "method": {"name": "r²SCAN", "program": "dft", "known_error": "On compounds other than oxides and halides in our tests, it missed measured formation enthalpies by 0.06 eV per atom and volumes by 1.6% on average. Its competing phases and elements may have used any of our builds. Put on one zero, their energies agreed within 0.13 meV per atom in nine of ten, but about one magnetic run in fifty ended in another state."}, "notes": ["A learned potential took the relaxation's first steps, and DFT finished it. No distortion of lower symmetry was looked for, except any that an order of spins or orbitals brings, so the crystal may be unstable against one.", "The values with spin–orbit coupling rest on a further run, with no atom moved and the spins started along c. All the others leave it out.", "The hull is built from a list of measured and predicted phases of these elements, in the same method. Most of those were relaxed by a learned potential and then loosely by DFT, which in a few left the potential's cell as it was.", "In our tests the cohesive energies of 22 transition metals missed by 0.4 eV per atom on average, and a compound carries its elements' errors in proportion.", "A label such as Te1 counts that element's sites, in the structure's order.", "Our list of phases has no other structure of this formula, so none was compared.", "r²SCAN leaves the 4f electron of trivalent Ce at the Fermi level, which can make an insulator a metal. A partly filled 4f shell has several states in r²SCAN, and a calculation can end in one that is up to 0.1 eV per atom above the lowest.", "Beside the open 4f shell of trivalent Ce, Eu or Yb, the gap in r²SCAN usually opens at the 4f levels, and was 4 to 8 times too narrow in our tests on five oxides.", "r²SCAN can choose the wrong magnetic order, or give one to a crystal that really has none.", "The moment on Ce is the spin alone, without the orbital moment, which opposes the spin and is usually larger."], "caution": "Some of these results are doubtful; see the notes after them.", "structure": {"cell": {"a": 4.02, "c": 9.406}, "sites": [["Ce", "1a", 0, 0, 0], ["Lu", "1b", 0.5, 0.5, 0.2355], ["Cu", "2c", 0.5, 0, 0.6201], ["O", "2c", 0.5, 0, 0.1322], ["Te", "1a", 0, 0, 0.4369], ["Te", "1b", 0.5, 0.5, 0.8021]], "relaxed_in": "r²SCAN", "before_relaxation": {"source": "a calculated one from the Open Quantum Materials Database", "space_group": "P4mm", "cell": {"a": 4.045, "c": 9.42}, "sites": [["Ce", "1a", 0, 0, 0], ["Lu", "1b", 0.5, 0.5, 0.2356], ["Cu", "2c", 0.5, 0, 0.623], ["O", "2c", 0.5, 0, 0.1376], ["Te", "1a", 0, 0, 0.4413], ["Te", "1b", 0.5, 0.5, 0.8073]]}}, "values": {"formation_energy_eV_per_atom": -1.966, "energy_above_hull_meV_per_atom": 56, "cohesive_energy_eV_per_atom": 5.25, "band_gap_eV": 0.44, "gap_is_direct": true, "least_direct_gap_eV": 0.44, "density_g_per_cm3": 7.97, "volume_Å3_per_atom": 19.0, "magnetic_order": "ferromagnetic", "kind_of_order_is_decided_in_this_method": false, "net_moment_μB_per_formula_unit": 1.0, "formation_energy_with_spin_orbit_eV_per_atom": -1.957, "band_gap_with_spin_orbit_eV": 0.41, "dimensions_of_bonding": 3, "is_polar": true, "nearest_neighbours_Å": {"Lu–O": 2.23, "Ce–O": 2.36, "Cu–Te": 2.64}, "neighbours": {"Ce": "4 O at 2.36 Å and 4 Te at 3.40 Å [CeO₄Te₄ square antiprism; 1 more Te at 4.11 Å]", "Lu": "4 O at 2.23 Å and 4 Te at 3.42 Å [LuO₄Te₄ square antiprism; 1 more Te at 4.08 Å]", "Cu": "4 Te (2 at 2.64 and 2 at 2.65 Å) and 4 Cu at 2.84 Å [CuTe₄ tetrahedron, angles 99 to 115°]", "O": "2 Lu at 2.23 Å and 2 Ce at 2.36 Å", "Te1": "4 Cu at 2.65 Å and 4 Lu at 3.42 Å", "Te2": "4 Cu at 2.64 Å and 4 Ce at 3.40 Å"}, "shortest_distances_of_other_pairs_Å": {"Ce–Lu": 3.6}, "lowest_mixture_of_other_formulas": [{"formula": "Cu7Te4", "space_group": "P-3m1", "share_of_atoms": 0.344, "formation_energy_eV_per_atom": -0.081, "structure_is_from": "OQMD"}, {"formula": "Ce2O2Te", "space_group": "I4/mmm", "share_of_atoms": 0.312, "formation_energy_eV_per_atom": -3.214, "structure_is_from": "the Materials Project"}, {"formula": "Lu2O2Te", "space_group": "Pnma", "share_of_atoms": 0.312, "formation_energy_eV_per_atom": -3.165, "structure_is_from": "our own calculations"}, {"formula": "Cu", "share_of_atoms": 0.031}], "energy_above_that_mixture_meV_per_atom": 56}, "notes_on_the_results": {"notes": ["Through its 4 O and 4 Te, Ce shares faces with 4 Ce, edges with 4 Lu and 4 Cu, and corners with 4 Ce and 8 Cu. Through its 4 O and 4 Te, Lu shares faces with 4 Lu, edges with 4 Ce and 4 Cu, and corners with 4 Lu and 8 Cu. Through its 4 Te, Cu shares edges with 2 Ce, 2 Lu and 4 Cu, and corners with 4 Ce, 4 Lu and 4 Cu (Cu–Te–Cu 99°).", "The formation energy is relative to fcc Ce, hcp Lu (ferromagnetic in r²SCAN, unlike the real metal; the moments lower that metal by about 25 meV per Lu atom), fcc Cu, O₂ molecules and trigonal Te.", "The magnetic order is undecided, since the lowest states are too close to rank with confidence.", "The gap depends on the order: in r²SCAN and on the same k-points, another state, with opposed spins and no net moment, has a gap that is 0.20 eV wider.", "In its magnetic order, a distortion strains the crystal by up to 0.3% and shifts atoms by up to 0.03 Å, which is averaged out in the structure that is given. Before that averaging, Ce has 4 O (1 at 2.34, 2 at 2.37 and 1 at 2.38 Å).", "The band gap is direct, at Z. Both edges of the gap belong to the majority spin. The valence bands are as high at a point near k = (0.1, 0, 0.5), to within 0.01 eV. Here k is in the reciprocal axes of the conventional cell.", "Spin–orbit coupling changes the gap by at most a third, and on average narrows the direct gaps by under a third of the least one, so the bands are taken not to be inverted by it.", "The search for the ground state has two passes, and its times and messages cover both. That descent is used where it ends clearly lower. The competing phases had no such descent, so a magnetic one may have a lower state too, which would raise the crystal against it.", "The filling of the orbitals can lower the symmetry, and so split sites and k-points that would be equivalent. The space group, polarity and names of k-points here are those of the structure with any slight distortion averaged out. To within 0.01 Å, the relaxed atoms themselves have the space group Pm."]}, "run_times": {"relaxation_and_ground_state": ["The learned potential PET-MAD, first guess at the structure, which DFT may not use (8 atoms): 10 s on 4 vCPUs (AMD EPYC).", "r²SCAN single point, 19 runs (spin-polarised): from 56 s (8 atoms, 64 k-points) to 8.8 min (8 atoms, 256 k-points) on 4 vCPUs (Intel Xeon), summing to 60 min.", "r²SCAN single point, 3 runs (16 atoms, spin-polarised): from 42 s (108 k-points, light settings) to 65 s (288 k-points) on 16 vCPUs (Intel Xeon), summing to 2.6 min.", "r²SCAN relaxation (8 atoms, 256 k-points, spin-polarised, 8 steps): 2.7 min on 16 vCPUs (Intel Xeon).", "r²SCAN relaxation, 5 runs (spin-polarised): from 5.6 min (8 atoms, 128 k-points, 8 steps) to 35 min (8 atoms, 120 k-points, 17 steps) on 4 vCPUs (Intel Xeon), summing to 78 min.", "r²SCAN single point (8 atoms, 216 k-points, light settings): 23 s on 4 vCPUs (Intel Xeon).", "r²SCAN search for the lowest filling of the orbitals, 12 runs (spin-polarised): from 74 s (8 atoms, 80 k-points, light settings) to 5.3 min (8 atoms, 256 k-points) on 4 vCPUs (Intel Xeon), summing to 35 min.", "r²SCAN relaxation, 5 runs (spin-polarised): from 5.3 min (8 atoms, 128 k-points, 6 steps) to 19 min (16 atoms, 120 k-points, 2 steps) on 4 vCPUs (Intel Xeon), summing to 47 min.", "r²SCAN single point (8 atoms, 72 k-points, light settings): 12 s on 4 vCPUs (Intel Xeon).", "r²SCAN single point with band energies, 3 runs (8 atoms, spin-polarised): from 5.0 min (72 k-points, bands at 18 k-points) to 8.9 min (240 k-points, bands at 227 k-points) on 4 vCPUs (Intel Xeon), summing to 22 min.", "r²SCAN search for the lowest filling of the orbitals with band energies, 3 runs (8 atoms, spin-polarised): from 1.7 min (72 k-points, bands at 18 k-points) to 6.3 min (240 k-points, bands at 227 k-points) on 4 vCPUs (Intel Xeon), summing to 14 min.", "r²SCAN+SOC single point with band energies, 2 runs (8 atoms, 72 k-points): 14 min (bands at 18 k-points) and 27 min (with a search for the band edges over many further k-points) on 4 vCPUs (Intel Xeon).", "r²SCAN+SOC search for the lowest filling of the orbitals with band energies, 2 runs (8 atoms, 72 k-points): 6.1 min (bands at 18 k-points) and 7.5 min (with a search for the band edges over many further k-points) on 4 vCPUs (Intel Xeon).", "Together these used 22 vCPU-hours."]}}